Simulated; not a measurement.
{"formula": "MnFePd3", "space_group": "C2/m", "property": "magnetic ground state among collinear orders", "method": {"name": "r²SCAN", "program": "dft", "known_error": "On metals of V to Ni other than oxides and halides in our tests, it told rightly whether a magnet has a net moment or is an antiferromagnet in 82 of 96, made strong magnets' net moments 14% too large on average, and gave moments to 13 of 22 that have no magnetic order. Its competing phases and elements may have used any of our builds. Put on one zero, their energies agreed within 0.13 meV per atom in nine of ten, but about one magnetic run in fifty ended in another state."}, "notes": ["The moments are spins alone, and a site's is that within a sphere whose radius is about 0.4 of its atom's shortest bond.", "A label such as Pd1 counts that element's sites, in the structure's order.", "r²SCAN puts the magnetic metals Cr, Fe and Co too low in energy beside many of their compounds, so one that has been made can seem unstable, most of all where that element is among its competing phases.", "Plain r²SCAN's moments in the antiferromagnetic metals that we tested were about right where the measured ones are large, but 1 to 2 μB too high where those are about 2 μB or less. Plain r²SCAN also gives moments, small or large, to many metals that have no magnetic order."], "caution": "Some of these results are doubtful; see the notes after them.", "values": {"magnetic_order": "antiferromagnetic", "kind_of_order_is_decided_in_this_method": true, "net_moment_μB_per_formula_unit": 0.0, "site_moments_μB": {"Mn": [4.07, -4.07], "Fe": [3.31, -3.31], "Pd1": [0.2, -0.2], "Pd2": [0.03, -0.03], "Pd3": [0.03, -0.03]}, "list_of_orders": [{"order": "the ground state's order (spins opposed in none of the Fe–Fe pairs at 2.45 Å, all of the Fe–Mn pairs at 2.93 Å, all of the Mn–Mn pairs at 2.95 Å and none of the Fe–Mn pairs at 3.55 Å)", "energy_meV_per_magnetic_atom": -32}, {"order": "spins opposed in none of the Fe–Fe pairs at 2.45 Å, half of the Fe–Mn pairs at 2.93 Å, all of the Mn–Mn pairs at 2.95 Å and half of the Fe–Mn pairs at 3.55 Å", "energy_meV_per_magnetic_atom": -20}, {"order": "spins opposed in none of the Fe–Fe pairs at 2.45 Å, none of the Fe–Mn pairs at 2.93 Å, all of the Mn–Mn pairs at 2.95 Å and none of the Fe–Mn pairs at 3.55 Å", "energy_meV_per_magnetic_atom": -10.1}, {"order": "parallel spins", "energy_meV_per_magnetic_atom": 0}, {"order": "Fe opposed to Mn (spins opposed in none of the Fe–Fe pairs at 2.45 Å, all of the Fe–Mn pairs at 2.93 Å, none of the Mn–Mn pairs at 2.95 Å and all of the Fe–Mn pairs at 3.55 Å)", "energy_meV_per_magnetic_atom": 27}, {"order": "spins opposed in all of the Fe–Fe pairs at 2.45 Å, all of the Fe–Mn pairs at 2.93 Å, all of the Mn–Mn pairs at 2.95 Å and none of the Fe–Mn pairs at 3.55 Å", "energy_meV_per_magnetic_atom": 45}]}, "structure": {"cell": {"a": 13.528, "b": 3.958, "c": 5.426, "beta": 97.02}, "sites": [["Mn", "4i", 0.1991, 0, 0.3438], ["Fe", "4i", 0.4084, 0, 0.9694], ["Pd", "4i", 0.0035, 0, 0.2471], ["Pd", "4i", 0.2037, 0, 0.849], ["Pd", "4i", 0.3945, 0, 0.4599]], "relaxed_in": "r²SCAN", "starting_structure": "a calculated one from the Alexandria database"}, "ground_state": {"method": "r²SCAN", "program": "dft", "energy_above_hull_meV_per_atom": 41}, "notes_on_the_results": {"notes": ["By their coarse meshes of k-points, the list's energies can be several meV off.", "Spins are parallel out to 2.46 Å, and opposed in all of the Mn–Mn pairs at 2.85 Å and in all of the Fe–Mn pairs at 2.88 Å. The spins form alternating (010) layers, 2.0 Å apart.", "This is the lowest state found from 27 collinear starts. The list's distances and energies, per Mn or Fe atom, are from rougher runs with fewer k-points, on the structure relaxed from parallel spins. With the two compared states relaxed and with the full k-points, this state lies 45 meV per Mn or Fe atom below parallel spins. The list leaves out further states, from +2.5 up."]}}